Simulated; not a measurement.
{"formula": "Rb3Ac2PuS6", "space_group": "C2/m", "property": "orbital make-up of the electronic states", "method": {"name": "r²SCAN+rVV10, with Löwdin's projections of the states", "program": "our DFT code", "known_error": "In our tests on 61 crystals, our DFT code and VASP agreed within 0.05 eV on a centre and 1 point on a share nine times in ten, but another choice of orbitals often changes a share by 10 to 60% of itself, and typically moves a centre by 0.1 eV, or by 0.3 for an early metal's d and 0.7 for a metal's p."}, "notes": ["Our DFT code projects the states on free atoms' orbitals, made orthogonal by Löwdin's method, and our own script averages over energy, so counts and shares are approximate.", "A shell's centre is the mean energy of the middle 80% of its filled states, over all its element's atoms, and its marks are the means around their 10% and 90% points. Its count includes its share of the bonds, so a formally empty shell has one too.", "Energies are from the valence-band top, and states are counted down to −12 eV, or −17 for Rb 4p, Ac 6d, Pu 6d and S 3p. A shell may have gaps between its marks, so its centre is a mean and needn't be a level. Weight in a distant band can pull a mark far out, and the centre too.", "In reality the 5f states of Pu are much changed by spin–orbit coupling and by correlation, which are left out, so their figures are only a rough guide.", "The shares of the highest filled and the lowest empty state are means over any states that are degenerate with them. Those within 0.3 eV can differ, since a flatter band nearby can outweigh that state.", "The rest of the states lies in shells that aren't named, such as most elements' outer s, or in no orbital, as between the atoms. Most metals' empty p shells aren't projected on, so their neighbours' counts and shares take in part of that weight.", "The d shells of Ac and Pu are wide enough to take in part of the neighbours' states, so their weight in the filled states can be too high.", "The f shell of Ac is empty in the free atom, so its count is mixed in from other states, and its weight in the filled states depends much on the projection.", "These states are calculated without spin–orbit coupling, which would split Rb 4p.", "The remaining notes are on the crystal's structure and ground state.", "A partly filled 5f shell has several states in r²SCAN, and a calculation can end in one that is up to 0.1 eV per atom above the lowest, with another gap and another ranking of the magnetic orders.", "r²SCAN puts the filled 5f levels of plutonium too high and the empty ones too low, so the real gap may be much wider than r²SCAN's.", "With spin–orbit coupling a gap in r²SCAN+rVV10 is usually too narrow, so it needn't be nearer the real one than the gap without.", "r²SCAN+rVV10 can choose the wrong magnetic order, or give one to a crystal that really has none."], "caution": "The crystal's structure or ground state is in some doubt; see the notes after the results.", "values": {"filled_shells": {"Rb 4p": {"electrons_per_atom": 6.0, "centre_eV": -11.23, "lower_mark_eV": -11.8, "upper_mark_eV": -11.0}, "Ac 6d": {"electrons_per_atom": 1.7, "centre_eV": null, "lower_mark_eV": null, "upper_mark_eV": -2.1}, "Ac 5f": {"electrons_per_atom": 0.5, "centre_eV": -2.96, "lower_mark_eV": -10.6, "upper_mark_eV": -1.6}, "Pu 6d": {"electrons_per_atom": 2.0, "centre_eV": null, "lower_mark_eV": null, "upper_mark_eV": -2.2}, "Pu 5f": {"electrons_per_atom": 5.3, "centre_eV": -0.57, "lower_mark_eV": -2.0, "upper_mark_eV": 0.0}, "S 3p": {"electrons_per_atom": 4.8, "centre_eV": -2.4, "lower_mark_eV": -3.4, "upper_mark_eV": -1.7}}, "shares_within_0.3_eV_of_the_valence_band_top_percent": {"Pu 5f": 92, "S 3p": 5, "Ac 6d": 1, "the rest": 1}, "shares_within_0.3_eV_of_the_conduction_band_bottom_percent": {"Pu 5f": 88, "S 3p": 6, "Ac 6d": 3, "Ac 5f": 1, "the rest": 2}, "shares_of_the_highest_filled_state_percent": {"Pu 5f": 97, "S 3p": 2}, "shares_of_the_lowest_empty_state_percent": {"Pu 5f": 89, "Ac 6d": 4, "S 3p": 4, "Ac 5f": 1, "the rest": 2}}, "structure": {"cell": {"a": 7.541, "b": 13.023, "c": 8.013, "beta": 108.28}, "sites": [["Rb", "2a", 0, 0, 0], ["Rb", "4g", 0, 0.3322, 0], ["Ac", "4h", 0, 0.1666, 0.5], ["Pu", "2d", 0, 0.5, 0.5], ["S", "4i", 0.2484, 0, 0.7031], ["S", "8j", 0.2272, 0.3406, 0.7029]], "relaxed_in": "r²SCAN+rVV10", "starting_structure": "a calculated one from the Alexandria database"}, "ground_state": {"method": "r²SCAN+rVV10", "program": "our DFT code", "energy_above_hull_meV_per_atom": 9, "magnetic_order": "antiferromagnetic", "kind_of_order_is_decided_in_this_method": false}, "notes_on_the_results": {"notes": ["Part of Ac 6d lies far down, among the s bands, which pull its lower mark down to −12.3 eV, and can pull its centre too, which comes out at −4.25 eV, so neither is given as a value.", "Part of Pu 6d lies far down, among the s bands, which pull its lower mark down to −12.6 eV, and can pull its centre too, which comes out at −4.67 eV, so neither is given as a value.", "The highest energy at which Rb 4p holds most of the states is −10.71 eV, and the next band begins 6.85 eV above that.", "The remaining notes are on the crystal's structure and ground state.", "The ground state's moments on plutonium are the spins alone, without the orbital moments that spin–orbit coupling brings. The real moments on plutonium, and their order, may be quite different, or they may vanish.", "The spins lie 7.5 Å or more apart and hardly couple, so they would be paramagnetic at all but the lowest temperatures."]}, "run_times": {"this_property": ["Our DFT code, r²SCAN+rVV10 single point with density of states (24 atoms, 36 k-points, 288-point k-mesh for the density of states, spin-polarised): 4.7 min on 16 vCPUs (Intel Xeon)."]}}